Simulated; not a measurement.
{"formula": "Sr3Fe2PdO9", "space_group": "P-3m1", "property": "magnetocrystalline anisotropy and orbital moments", "method": {"name": "r²SCAN with spin–orbit coupling, by second variation with a local stand-in for r²SCAN's exchange–correlation kernel in the spins' response", "program": "dft", "known_error": "On 20 ferromagnetic metals in our tests, given their measured structures and orders, it had the measured easy direction for 15 and the anisotropy constant within a factor of two for 10, but another order can reverse its sign."}, "notes": ["The finest k-mesh has 2,304 points, with 104 empty bands and a smearing of 0.1 eV.", "An element's sites are numbered as they come in the structure.", "The remaining notes are on the crystal's structure and ground state.", "r²SCAN+U can choose the wrong magnetic order, or give one to a crystal that really has none."], "caution": "The crystal's structure or ground state is in some doubt; see the notes after the results.", "values": {"anisotropy_constant_MJ_per_m3": null}, "structure": {"cell": {"a": 5.488, "c": 6.728}, "sites": [["Sr", "1a", 0, 0, 0], ["Sr", "2d", "1/3", "2/3", 0.3368], ["Fe", "2d", "1/3", "2/3", 0.8368], ["Pd", "1b", 0, 0, 0.5], ["O", "3e", 0.5, 0, 0], ["O", "6i", 0.1694, 0.8306, 0.6717]], "relaxed_in": "r²SCAN+U (U = 2.5 eV on Fe)", "starting_structure": "a calculated one from the Alexandria database"}, "ground_state": {"method": "r²SCAN+U", "program": "dft", "energy_above_hull_meV_per_atom": 35, "magnetic_order": "ferromagnetic"}, "notes_on_the_results": {"notes": ["None of the figures below is given as a value, since it is an oxide or a halide that comes out as a metal, which is often false and then spoils the anisotropy.", "Spin–orbit coupling is added to the collinear state by second variation. In r²SCAN the spin moments within atomic spheres are Fe 3.14, Pd 0.30, O1 0.08, O2 0.09 μB. This calculation leaves out the U, so its moments and gap differ from the ground state's. The net spin moment gives μ₀M = 0.53 T. The magnetic atoms are taken to be those of Fe.", "The easy axis comes out as c. Spins at right angles to it, along a, cost 0.041 meV per magnetic atom more, so K = 0.075 MJ/m³, to within about 0.038 from the k-points and their smearing.", "Orbital moments within atomic spheres, in second variation, with the spins along c and then along a, and positive where parallel to the atom's spin: Fe 0.012 and 0.012; Pd 0.044 and 0.045 μB.", "The remaining notes are on the crystal's structure and ground state.", "The crystal comes out as a metal with its U, which suits insulators: a U favours moments, and an order of charges or orbitals that would open a gap can be missed."]}, "run_times": {"this_property": ["r²SCAN single point with force-theorem magnetic anisotropy, 2 runs (15 atoms, 288 k-points, spin-polarised): 38 s and 72 s (2,304-point k-mesh for the non-self-consistent bands) on 16 vCPUs (AMD EPYC).", "pymatgen, Ewald sums of magnetic dipoles: 1 s on 4 vCPUs (Intel Xeon).", "Together these used 29 vCPU-minutes."]}}